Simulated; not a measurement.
{"formula": "Ba2AuZnSn2", "space_group": "P-6m2", "property": "Mössbauer parameters", "of": {"nucleus": "197Au"}, "method": {"name": "r²SCAN", "program": "dft", "known_error": "Those of linear gold(I) were 11 to 38% too small, and those of square-planar gold(III) up to 1.9 mm/s off, most of all where the measured one is near zero."}, "notes": ["Spin–orbit coupling is left out, which can move the gradients at and beside Au and Sn. In our tests it moved some heavy elements' by next to nothing, and Bi's in Bi₂Se₃ by over half.", "The line was fitted to shifts from −1.47 to +2.45 mm/s, so one outside that range may be further off."], "values": {"sites": {"Au": {"isomer_shift_mm_per_s": null, "quadrupole_splitting_mm_per_s": 3.02, "Vzz_1e21_V_per_m2": 28.5, "asymmetry": 0, "Vzz_axis": "along c"}}}, "structure": {"cell": {"a": 4.697, "c": 10.073}, "sites": [["Ba", "2g", 0, 0, 0.2449], ["Au", "1c", "1/3", "2/3", 0], ["Zn", "1f", "2/3", "1/3", 0.5], ["Sn", "1d", "1/3", "2/3", 0.5], ["Sn", "1e", "2/3", "1/3", 0]], "relaxed_in": "r²SCAN", "starting_structure": "a calculated one from the Open Quantum Materials Database"}, "ground_state": {"method": "r²SCAN", "program": "dft", "energy_above_hull_meV_per_atom": 11, "magnetic_order": "none"}, "notes_on_the_results": {"notes": ["The parameters are for atoms at rest. Velocities are for the γ ray of 77.3 keV. The splitting has the sign of eQVzz, for the ground level's tabulated quadrupole moment Q of +547 mb (Stone, IAEA, INDC(NDS)-0833, 2021).", "At Au the isomer shift comes out as +4.21 mm/s.", "By Löwdin's projections in the DFT code, Au's d orbitals hold 9.66 electrons, and dxy + dx²−y² − (dxz + dyz)/2 − dz² is −0.08, with z along the axis of Vzz. These counts move charge from anions to cations, so they compare only between sites with like neighbours, and to about 0.03 electron. A positive imbalance makes Vzz more positive, but uneven p orbitals, which aren't counted, often outweigh it.", "The isomer shift is against a source in Pt, from the density at the nucleus by a straight line that is fitted to the measured shifts of 12 sites. It misses those by nearly a fifth of their range, so the shift isn't given as a value."]}, "run_times": {"this_property": ["r²SCAN single point with electric field gradients (6 atoms, 2,400 k-points): 84 s on 4 vCPUs (Intel Xeon).", "r²SCAN single point with electric field gradients on a coarser k-mesh as a check (6 atoms, 1,372 k-points): 38 s on 4 vCPUs (Intel Xeon).", "r²SCAN single point (6 atoms, 605 k-points): 24 s on 4 vCPUs (AMD EPYC).", "Together these used 9.7 vCPU-minutes."]}}